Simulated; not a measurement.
{"formula": "Ba3Zn5In2O11", "space_group": "F-43m", "property": "spin–orbit splittings at the band edges", "method": {"name": "r²SCAN with spin–orbit coupling", "program": "dft", "known_error": "In our tests on 11 semiconductors with no atom heavier than tellurium, r²SCAN's split-off energies were typically 5% under the measured ones (in Carrier and Wei, arXiv:cond-mat/0403409), while its gaps are usually too narrow, and its spin splittings have had only one test against measurement (Sakano et al., arXiv:1205.3005)."}, "notes": ["The bands, and so the gap, were made self-consistent with spin–orbit coupling, with no atom moved.", "The remaining notes are on the crystal's structure and ground state.", "The gap of an oxide of Zn, Cd, In or tetravalent Sn in r²SCAN is often half the real one."], "caution": "Some of these results are doubtful; see the notes after them.", "values": {"r²SCAN_gap_without_the_coupling_eV": 2.29, "r²SCAN_gap_with_the_coupling_eV": 2.28, "valence_top_at": "Γ", "conduction_bottom_at": "Γ", "valence_spin_splitting_meV": 0, "valence_spin_splitting_coefficient_α_eV_Å": "under 0.05", "conduction_spin_splitting_meV": 0, "conduction_spin_splitting_coefficient_α_eV_Å": "under 0.05"}, "structure": {"cell": {"a": 13.357}, "sites": [["Ba", "24f", 0.2061, 0, 0], ["Zn", "16e", 0.4169, 0.4169, 0.4169], ["Zn", "24g", 0.0818, 0.25, 0.25], ["In", "16e", 0.6651, 0.6651, 0.6651], ["O", "4a", 0, 0, 0], ["O", "4b", 0.5, 0.5, 0.5], ["O", "16e", 0.1584, 0.1584, 0.1584], ["O", "16e", 0.8315, 0.8315, 0.8315], ["O", "48h", 0.1656, 0.1656, 0.5024]], "relaxed_in": "r²SCAN", "starting_structure": "a measured one from the Crystallography Open Database"}, "ground_state": {"method": "r²SCAN", "program": "dft", "energy_above_hull_meV_per_atom": 0, "magnetic_order": "none"}, "notes_on_the_results": {"notes": ["Without the coupling, the valence edge at Γ is a threefold level. With it, the second pair of levels there lies 21 meV lower than the first, and the third 21 meV lower. The closest fit to one threefold level has a split-off energy of 21 meV, with the reverse of the coupling's sign in p orbitals. That doesn't count as a value, since without the coupling another level lies only 167 meV beyond it, and may be among those pairs.", "Without the coupling, the conduction edge isn't a threefold level that lies clear of the other bands, so it gets no split-off energy.", "Spins at the valence edge: the band's two branches lie within 1 meV of each other. Near Γ they have no splitting that is linear in k, or one with a coefficient under 0.05 eV Å.", "Spins at the conduction edge: the band's two branches lie within 1 meV of each other. Near Γ they have no splitting that is linear in k, or one with a coefficient under 0.05 eV Å."]}, "run_times": {"this_property": ["r²SCAN+SOC single point with band energies (42 atoms, 16 k-points, with a search for the band edges over many further k-points): 2.4 min on 16 vCPUs (AMD EPYC)."]}}